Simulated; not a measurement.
{"formula": "SrAu3Sb2", "space_group": "P-1", "property": "Bader charges", "method": {"name": "r²SCAN+rVV10, with Bader's analysis of the density", "program": "our DFT code", "known_error": "In our tests on over 100 crystals, our DFT code's and VASP's mean charges of an element differed by 0.01 e in the median, and by about 0.3 e at most, in perchlorates, where our DFT code's match a calculation with all the electrons."}, "notes": ["Sites are numbered by element in the order of the structure's list, and are given only where an element's atoms differ by 0.05 e or more.", "A Bader charge is not an oxidation state: in a salt it's usually smaller, and in an alloy it also counts how the atoms share the space.", "Our own script averages the atoms' charges, and gives any maximum of the density on a bond between two like atoms of a non-metal or metalloid to those atoms.", "Electrons between the atoms, as in an electride, count as an atom's unless the density has a maximum there.", "The values leave out spin–orbit coupling."], "caution": "The crystal's structure or ground state is in some doubt; see the notes after the results.", "structure": {"cell": {"a": 4.884, "b": 7.717, "c": 8.737, "alpha": 112.84, "beta": 104.41, "gamma": 93.79}, "sites": [["Sr", "2i", 0.1407, 0.1031, 0.3068], ["Au", "2i", 0.177, 0.3908, 0.0753], ["Au", "2i", 0.324, 0.5817, 0.6303], ["Au", "2i", 0.3353, 0.2659, 0.7551], ["Sb", "2i", 0.205, 0.6971, 0.3754], ["Sb", "2i", 0.3728, 0.809, 0.9759]], "relaxed_in": "r²SCAN+rVV10", "starting_structure": "a calculated one from the Alexandria database"}, "values": {"mean_charges_e": {"Sr": 1.45, "Au": -0.53, "Sb": 0.07}, "charges_of_unlike_sites_e": {"Au1": -0.42, "Au2": -0.55, "Au3": -0.62, "Sb1": 0.14, "Sb2": 0.0}, "mean_basin_volumes_Å3": {"Sr": 19.4, "Au": 24.1, "Sb": 26.4}}, "ground_state": {"method": "r²SCAN+rVV10", "program": "our DFT code", "energy_above_hull_meV_per_atom": 58, "magnetic_order": "none"}, "notes_on_the_results": {"notes": ["The remaining notes are on the crystal's structure and ground state.", "The crystal's relaxation moved far from the starting structure."]}, "run_times": {"this_property": ["Our DFT code, r²SCAN+rVV10 single point with Bader charges (12 atoms, 360 k-points): 42 s on 16 vCPUs (AMD EPYC)."]}}